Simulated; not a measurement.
{"series": "A molecule parts over two of the surface's atoms (the proton's relay: H₂O; the surface: AlN(10-10), with one OH on each top Al and one H on each top N; the atoms to which its halves are drawn: Al and OH)", "what_changes": "the etchant", "about": "These values are gathered from the members' own records, and the series may have further members that aren't given here. A pair of members is compared in the methods that have both. The methods disagree on it if two put it in opposite orders, each by more than any stated margin, and it's otherwise too close to tell if one is within that margin. Signs are counted likewise. A percentage is null where the mean size is within the margin. Agreement between methods doesn't show that they're right.", "quantities": [{"quantity": "the adsorption energy, in eV", "methods_and_checks": ["Plane-wave PAW DFT on slabs in VASP 6.6.1, with no zero-point terms. A learned potential proposed the structures, r²SCAN+rVV10 converged them, and any other method is a single point on those. This sort of step hasn't been checked against measurements. Where 17 saddles from the same search were set against experiments, mostly for small molecules on silicon and metals, r²SCAN+rVV10's energy from the gas was off by 0.38 eV on average (70% of their mean size), and too low in 16. These checks, and any counts of repeated searches, are from calculations in our DFT code, another code. The quickest 26 of 28 steps that were searched afresh in both codes had the same sort of outcome, though in one a search found only a part of the path. Their r²SCAN+rVV10 barriers and other energies differed by a mean 0.018 eV (under 2%), and by at most 0.05 eV but for two reaction energies (0.13 and 0.28 eV), whose searches probably found different products. The other 2 weren't compared. RPBE has no dispersion term, so can put a state that dispersion binds, as it does a large adsorbed molecule, far too high. The methods' agreement is therefore also counted without it."], "members": [{"member": "HCl", "note": "Its own record lists a doubt. Its path starts with one bond already parted, for which no saddle was located.", "r²SCAN+rVV10": -1.06, "HSE06-D3(BJ)": -1.0, "rev-vdW-DF2": -0.96, "RPBE": -0.21}, {"member": "HF", "r²SCAN+rVV10": -1.57, "HSE06-D3(BJ)": -1.44, "rev-vdW-DF2": -1.44, "RPBE": -0.68}], "agreement": {"margin": 0.03, "all methods but RPBE": {"on_each_member's_sign": {"agree": 2, "disagree": 0}, "on_each_pair's_order": {"agree": 1, "disagree": 0}}, "all methods": {"on_each_member's_sign": {"agree": 2, "disagree": 0}, "on_each_pair's_order": {"agree": 1, "disagree": 0}}, "HSE06-D3(BJ) against r²SCAN+rVV10": {"on_each_member's_sign": {"agree": 2, "disagree": 0}, "on_each_pair's_order": {"agree": 1, "disagree": 0}, "mean_difference": 0.095, "mean_absolute_difference_as_percent_of_the_mean_size": 7.2, "mean_absolute_difference_in_changes_between_members_as_percent_of_their_mean_size": 13.7}, "rev-vdW-DF2 against r²SCAN+rVV10": {"on_each_member's_sign": {"agree": 2, "disagree": 0}, "on_each_pair's_order": {"agree": 1, "disagree": 0}, "mean_difference": 0.115, "mean_absolute_difference_as_percent_of_the_mean_size": 8.7, "mean_absolute_difference_in_changes_between_members_as_percent_of_their_mean_size": 5.9}, "RPBE against r²SCAN+rVV10": {"on_each_member's_sign": {"agree": 2, "disagree": 0}, "on_each_pair's_order": {"agree": 1, "disagree": 0}, "mean_difference": 0.87, "mean_absolute_difference_as_percent_of_the_mean_size": 66.2, "mean_absolute_difference_in_changes_between_members_as_percent_of_their_mean_size": 7.8}}}, {"quantity": "the reaction energy, in eV", "methods_and_checks": ["Plane-wave PAW DFT on slabs in VASP 6.6.1, with no zero-point terms. A learned potential proposed the structures, r²SCAN+rVV10 converged them, and any other method is a single point on those. This sort of step hasn't been checked against measurements. Where 17 saddles from the same search were set against experiments, mostly for small molecules on silicon and metals, r²SCAN+rVV10's energy from the gas was off by 0.38 eV on average (70% of their mean size), and too low in 16. These checks, and any counts of repeated searches, are from calculations in our DFT code, another code. The quickest 26 of 28 steps that were searched afresh in both codes had the same sort of outcome, though in one a search found only a part of the path. Their r²SCAN+rVV10 barriers and other energies differed by a mean 0.018 eV (under 2%), and by at most 0.05 eV but for two reaction energies (0.13 and 0.28 eV), whose searches probably found different products. The other 2 weren't compared. RPBE has no dispersion term, so can put a state that dispersion binds, as it does a large adsorbed molecule, far too high. The methods' agreement is therefore also counted without it."], "members": [{"member": "HCl", "note": "Its own record lists a doubt.", "r²SCAN+rVV10": -0.17, "HSE06-D3(BJ)": -0.29, "rev-vdW-DF2": -0.17, "RPBE": -0.09}, {"member": "HF", "r²SCAN+rVV10": -0.43, "HSE06-D3(BJ)": -0.38, "rev-vdW-DF2": -0.4, "RPBE": -0.51}], "agreement": {"margin": 0.03, "all methods but RPBE": {"on_each_member's_sign": {"agree": 2, "disagree": 0}, "on_each_pair's_order": {"agree": 1, "disagree": 0}}, "all methods": {"on_each_member's_sign": {"agree": 2, "disagree": 0}, "on_each_pair's_order": {"agree": 1, "disagree": 0}}, "HSE06-D3(BJ) against r²SCAN+rVV10": {"on_each_member's_sign": {"agree": 2, "disagree": 0}, "on_each_pair's_order": {"agree": 1, "disagree": 0}, "mean_difference": -0.035, "mean_absolute_difference_as_percent_of_the_mean_size": 28.3, "mean_absolute_difference_in_changes_between_members_as_percent_of_their_mean_size": 65.4}, "rev-vdW-DF2 against r²SCAN+rVV10": {"on_each_member's_sign": {"agree": 2, "disagree": 0}, "on_each_pair's_order": {"agree": 1, "disagree": 0}, "mean_difference": 0.015, "mean_absolute_difference_as_percent_of_the_mean_size": 5.0, "mean_absolute_difference_in_changes_between_members_as_percent_of_their_mean_size": 11.5}, "RPBE against r²SCAN+rVV10": {"on_each_member's_sign": {"agree": 2, "disagree": 0}, "on_each_pair's_order": {"agree": 1, "disagree": 0}, "mean_difference": 0.0, "mean_absolute_difference_as_percent_of_the_mean_size": 26.7, "mean_absolute_difference_in_changes_between_members_as_percent_of_their_mean_size": 61.5}}}]}